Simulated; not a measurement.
{"conductor": "Pt (fcc)", "space_group": "Fm-3m (225)", "shape": "a free-standing (111) film", "atoms_in_the_bare_cut's_repeat": "Pt3", "nominal_thickness_nm_at_PBEsol's_lattice": 0.68, "series": ["The (111) films of Pt (fcc)", "Conductors' bare films of about 0.7 nm in thickness"], "about": "The ballistic conductance counts the channels that are open along the current, with the atoms at rest. It's the most that this perfect periodic structure could pass, with ideal contacts, and isn't a resistivity: a real line conducts far less once it's longer than a mean free path, and roughness can scatter its surface's states most.", "method": "Plane-wave PAW DFT in VASP, in PBEsol, r²SCAN, RPBE and PBEsol+SOC, at 450 eV, with the datasets Pt, about 15 Å of vacuum and no dipole correction. The structure is PBEsol's, and in r²SCAN and RPBE it's scaled evenly to that method's own bulk volume, without being relaxed again. PBEsol+SOC adds spin–orbit coupling to PBEsol's converged potential, without further self-consistency. The self-consistent run, which gives the work function, has a Gaussian smearing of 0.06 eV, and k-points that span 60 Å or more. In its fixed potential we took the bands and their slopes at 792 k-points in PBEsol, on a mesh that is 2 times as fine near the Fermi level. Our own script then continued each level linearly across its cell of that mesh, found the chemical potential at 300 K, and averaged the number of open channels over the electrons' energies. The bulk's values are calculated likewise, along the same direction. The nominal thickness is that of a layer that holds the conductor's atoms at the bulk's mean volume for an atom. The excess energy is at 0 K, over as much of the bulk crystal as its atoms make. 1 fΩ m² is 10⁻¹⁵ Ω m², and one quantum is 77.5 µS.", "structure_found_by": "It's a flat cut through the crystal. It keeps PBEsol's bulk lattice along its plane, in the shortest repeat. PBEsol relaxed all its atoms, both as cut and from a shaken start with no symmetry. The shaken one ended no lower, to within 4 meV, so PBEsol then relaxed the other. Longer repeats and other packings weren't searched, so it needn't be the lowest form, and a real film might reconstruct or break up. PBEsol's relaxation has 0.1 eV of smearing, and k-points that span 40 Å or more. With those it also tried a start with parallel moments and one with mixed signs. No moment of 0.1 μB stayed that lowers the cell by 3 meV, so the final runs start with no spin.", "tests": "Our sums gave free electrons' exact conductance within 1% in one, two and three dimensions, but they can miscount at a node or a small gap, usually upwards, unless the mesh there is very fine. Several metals' bulk conductances are within about 1% of those that a second code, our DFT code, gave by another method, and CoSi's and CuAl2's within 3%. A finer mesh moved most tested bulks' by at most about 1%. In seven films, of Cu, Ru, Mo, NiAl, MoP, CoSi and NbAs, a cutoff of 600 eV, 5 Å more vacuum, denser k-points or a finer mesh for the bands moved r²SCAN's conductance by at most 1.1%, its excess energy by 0.4% and its work function by 0.03 eV (0.7%). ", "lab_check": "The conductance hasn't been checked against measurements. The work functions missed our check, on 24 clean faces of ten elements, in films of 1.5 nm or more, against Derry, Kern and Worth's recommended values (as arXiv:1902.07811 quotes them). On average r²SCAN's were 0.28 eV (5.9%) off, PBEsol's 0.20 eV (4.2%) and RPBE's 0.41 eV (8.7%), mostly too low, where our mark was 5%. Their changes between faces were 38 to 43% off, against a mark of 35%, though about 89% had the right sign.", "results": {"PBEsol": {"ballistic_conductance_along": {"[10-1]": {"in_quanta_of_2e2_over_h_per_nm_of_width": 16.7, "per_area_of_the_cross_section_per_fOhm_m2": 1.91, "the_bulk's_per_fOhm_m2": 2.14, "over_the_bulk's": 0.895, "quanta_with_the_chemical_potential_shifted_by_eV": {"-0.2": 18.4, "-0.1": 18.6, "+0.1": 15.5, "+0.2": 15.2}, "conductivity_over_the_bulk's_if_all_states_had_one_lifetime": 0.69}, "[1-21]": {"in_quanta_of_2e2_over_h_per_nm_of_width": 15.8, "per_area_of_the_cross_section_per_fOhm_m2": 1.81, "the_bulk's_per_fOhm_m2": 2.17, "over_the_bulk's": 0.835, "quanta_with_the_chemical_potential_shifted_by_eV": {"-0.2": 17.5, "-0.1": 17.7, "+0.1": 14.5, "+0.2": 14.3}, "conductivity_over_the_bulk's_if_all_states_had_one_lifetime": 0.69}}, "density_of_states_at_the_chemical_potential_per_eV_and_atom_of_the_conductor": 2.32, "the_bulk's_density_of_states": 2.0, "work_function_eV": 5.93, "excess_energy_eV_per_atom": 0.526, "excess_energy_per_nominal_surface_J_m2": 1.9}, "r²SCAN": {"lengths_scaled_by": 1.0068, "ballistic_conductance_along": {"[10-1]": {"in_quanta_of_2e2_over_h_per_nm_of_width": 15.9, "per_area_of_the_cross_section_per_fOhm_m2": 1.8, "the_bulk's_per_fOhm_m2": 2.03, "over_the_bulk's": 0.887, "quanta_with_the_chemical_potential_shifted_by_eV": {"-0.2": 17.3, "-0.1": 17.6, "+0.1": 14.9, "+0.2": 14.9}, "conductivity_over_the_bulk's_if_all_states_had_one_lifetime": 0.69}, "[1-21]": {"in_quanta_of_2e2_over_h_per_nm_of_width": 15.1, "per_area_of_the_cross_section_per_fOhm_m2": 1.71, "the_bulk's_per_fOhm_m2": 2.06, "over_the_bulk's": 0.83, "quanta_with_the_chemical_potential_shifted_by_eV": {"-0.2": 16.5, "-0.1": 16.8, "+0.1": 14.0, "+0.2": 14.0}, "conductivity_over_the_bulk's_if_all_states_had_one_lifetime": 0.69}}, "density_of_states_at_the_chemical_potential_per_eV_and_atom_of_the_conductor": 2.26, "the_bulk's_density_of_states": 1.97, "work_function_eV": 5.88, "excess_energy_eV_per_atom": 0.486, "excess_energy_per_nominal_surface_J_m2": 1.74}, "RPBE": {"lengths_scaled_by": 1.0189, "ballistic_conductance_along": {"[10-1]": {"in_quanta_of_2e2_over_h_per_nm_of_width": 16.1, "per_area_of_the_cross_section_per_fOhm_m2": 1.81, "the_bulk's_per_fOhm_m2": 2.01, "over_the_bulk's": 0.9, "quanta_with_the_chemical_potential_shifted_by_eV": {"-0.2": 17.5, "-0.1": 17.8, "+0.1": 14.9, "+0.2": 14.6}, "conductivity_over_the_bulk's_if_all_states_had_one_lifetime": 0.678}, "[1-21]": {"in_quanta_of_2e2_over_h_per_nm_of_width": 15.3, "per_area_of_the_cross_section_per_fOhm_m2": 1.72, "the_bulk's_per_fOhm_m2": 2.04, "over_the_bulk's": 0.84, "quanta_with_the_chemical_potential_shifted_by_eV": {"-0.2": 16.7, "-0.1": 17.0, "+0.1": 14.0, "+0.2": 13.8}, "conductivity_over_the_bulk's_if_all_states_had_one_lifetime": 0.678}}, "density_of_states_at_the_chemical_potential_per_eV_and_atom_of_the_conductor": 2.61, "the_bulk's_density_of_states": 2.21, "work_function_eV": 5.64, "excess_energy_eV_per_atom": 0.382, "excess_energy_per_nominal_surface_J_m2": 1.33}, "PBEsol+SOC": {"ballistic_conductance_along": {"[10-1]": {"in_quanta_of_2e2_over_h_per_nm_of_width": 14.0, "per_area_of_the_cross_section_per_fOhm_m2": 1.6, "the_bulk's_per_fOhm_m2": 1.76, "over_the_bulk's": 0.908, "quanta_with_the_chemical_potential_shifted_by_eV": {"-0.2": 14.4, "-0.1": 14.8, "+0.1": 13.9, "+0.2": 14.1}, "conductivity_over_the_bulk's_if_all_states_had_one_lifetime": 0.891}, "[1-21]": {"in_quanta_of_2e2_over_h_per_nm_of_width": 13.6, "per_area_of_the_cross_section_per_fOhm_m2": 1.56, "the_bulk's_per_fOhm_m2": 1.77, "over_the_bulk's": 0.878, "quanta_with_the_chemical_potential_shifted_by_eV": {"-0.2": 13.7, "-0.1": 14.4, "+0.1": 13.4, "+0.2": 13.7}, "conductivity_over_the_bulk's_if_all_states_had_one_lifetime": 0.891}}, "density_of_states_at_the_chemical_potential_per_eV_and_atom_of_the_conductor": 1.61, "the_bulk's_density_of_states": 1.74}}, "agreement_on_the_conductance_per_area": {"[10-1]": {"range_across_methods_as_percent_of_their_mean": 18, "it_is": "below the bulk's in every method"}, "[1-21]": {"range_across_methods_as_percent_of_their_mean": 15, "it_is": "below the bulk's in every method"}}, "inside_the_film": {"about": "In PBEsol. The shares of the conductance along [10-1] weigh each state by its projections on the atoms' spheres, which favour d orbitals.", "layers": 3, "spacings_of_the_top_layers_in_the_bulk_and_here_A": [[2.262, 2.274], [2.262, 2.274]], "percent_of_the_conductance_by_layer_from_the_top": [["Pt", 31.2], ["Pt", 37.6], ["Pt", 31.2]]}, "structure_in_PBEsol": {"repeat_A": [[2.7698, 0.0, 0.0], [1.3849, 2.3988, 0.0]], "currents'_directions": {"[10-1]": [1.0, 0.0, 0.0], "[1-21]": [0.0, -1.0, 0.0]}, "atoms_A": [["Pt", 2.77, 1.599, 7.476], ["Pt", 1.385, 0.8, 9.75], ["Pt", 0.0, 0.0, 12.024]]}, "run_times": ["PBEsol relaxation of a bulk crystal, in VASP, 2 runs (1 atoms): 8 to 11 s each on 16 vCPUs (AMD EPYC).", "PBEsol bands of a bulk crystal, in VASP (1 atoms): 111 s on 16 vCPUs (AMD EPYC).", "r²SCAN relaxation of a bulk crystal, in VASP, 2 runs (1 atoms): 14 to 28 s each on 16 vCPUs (AMD EPYC).", "r²SCAN bands of a bulk crystal, in VASP (1 atoms): 319 s on 16 vCPUs (AMD EPYC).", "RPBE relaxation of a bulk crystal, in VASP, 2 runs (1 atoms): 6 to 22 s each on 16 vCPUs (AMD EPYC).", "RPBE bands of a bulk crystal, in VASP (1 atoms): 39 s on 16 vCPUs (AMD EPYC).", "PBEsol bands with spin–orbit coupling of a bulk crystal, in VASP (1 atoms): 564 s on 16 vCPUs (AMD EPYC).", "PBEsol relaxation of a film, in VASP, 3 runs (3 atoms): 10 to 67 s each on 16 vCPUs (AMD EPYC, Intel Xeon).", "PBEsol single point of a film, in VASP, 2 runs (3 atoms): 27 to 49 s each on 16 vCPUs (AMD EPYC, Intel Xeon).", "PBEsol bands of a film, in VASP (3 atoms): 413 s on 16 vCPUs (AMD EPYC).", "PBEsol single point of a bulk crystal, in VASP (1 atoms): 41 s on 16 vCPUs (AMD EPYC).", "r²SCAN bands of a film, in VASP (3 atoms): 404 s on 16 vCPUs (AMD EPYC).", "r²SCAN single point of a bulk crystal, in VASP (1 atoms): 48 s on 16 vCPUs (AMD EPYC).", "RPBE bands of a film, in VASP (3 atoms): 185 s on 16 vCPUs (AMD EPYC).", "RPBE single point of a bulk crystal, in VASP (1 atoms): 27 s on 16 vCPUs (Intel Xeon).", "PBEsol bands with spin–orbit coupling of a film, in VASP (3 atoms): 829 s on 16 vCPUs (Intel Xeon)."]}